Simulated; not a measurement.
{"formula": "PtAgAu", "space_group": "C2/m", "property": "band gap", "method": {"name": "HSE06, without phonons or spin–orbit coupling", "program": "dft", "known_error": "In our tests HSE06 closed several narrow gaps, of up to 0.3 eV, and an optical one of 0.75 eV. A zero can also be false where the real crystal has a lower symmetry."}, "structure": {"cell": {"a": 8.942, "b": 4.131, "c": 5.645, "beta": 107.5}, "sites": [["Pt", "4i", 0.166, 0, 0.0796], ["Ag", "4i", 0.4977, 0, 0.246], ["Au", "4i", 0.1689, 0, 0.5865]], "relaxed_in": "r²SCAN", "starting_structure": "a calculated one from the Alexandria database"}, "values": {"band_gap_eV": 0.0, "band_gap_with_spin_orbit_eV": null}, "ground_state": {"method": "r²SCAN", "program": "dft", "energy_above_hull_meV_per_atom": 52, "band_gap_eV": 0.0, "band_gap_with_spin_orbit_eV": 0.0, "magnetic_order": "none"}, "notes_on_the_results": {"notes": ["HSE06 with spin–orbit coupling wasn't run, since so plain a metal would have no gap with it either."]}, "run_times": {"this_property": ["HSE06 single point with band energies (6 atoms, 192 k-points, bands at 14 k-points): 29 s on 16 vCPUs (Intel Xeon)."]}}